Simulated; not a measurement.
{"material": "amorphous Hf₅₄Si₃₆Al₁₀ oxide", "family": "amorphous high-κ oxides", "design": {"base": "Hf", "second": "Al", "second_percent": 10, "third": "Si", "third_percent": 36, "fourth": null, "fourth_percent": 0, "nitrogen": 0}, "nominal_atomic_percent": {"Al": 3.39, "Hf": 18.31, "O": 66.1, "Si": 12.2}, "method": "One cell of this glass, which learned potentials quenched from the melt and DFT then relaxed. One cell's values scatter about the glass's. Springs kept the hot anions from pairing. So fast a quench leaves more disorder than a real glass has, and the composition may really crystallise or unmix. VASP then calculated the cells in r²SCAN+rVV10 at one k-point, without spin. A cell counts as relaxed if no force is over 0.15 eV/Å. A learned potential proposes how the ions follow a strain or a field, and directions in which it slides are pinned. That can leave one cell's modulus a fifth too high. The moduli are Voigt's averages, an upper bound. Neighbours are counted within 1.32 times the cation's usual distance to its three nearest anions, and their means are over the cations. The mean bond length averages each kind of bond's median. The formation energy is from the elements' crystals and molecules, whose runs had their own cutoff and k-meshes, with no correction. The electrons' responses are plain r²SCAN's. The spectrum is of independent electrons on a finer mesh, with the empty bands raised by HSE06's shift. Tauc's line is fitted where α is 30,000 to 200,000 per cm, and no gap is given where it ends well below the cells' lowest transitions. The index is at 633 nm, from ε∞ in a finite field, with that spectrum's dispersion.", "check_against_measurements": {"summary": "Against measurements on dense films and bulk glasses of oxides and oxynitrides, this method's mean error, and its root-mean-square error in a change, were: density 1% low and 5% (45 cases); Young's modulus 18% low and 21% (29 cases); index 1% high and 3% (34 cases); dielectric constant κ 3% low and 37% (76 cases); Tauc gap 13% low and 23% (31 cases, and 1 with no value). Over amorphous materials of all sorts, they were 1% high and 2% for 50 bond lengths, and 1% high and 13% for 53 coordination numbers. No formation energy or thermal conductivity was compared.", "properties": {"density": {"bar": "met", "least_change_taken_as_resolved": "12%"}, "Young's modulus": {"bar": "missed, with an error in a change of 21% (23% among films), against a bar of 11% and 64% for predicting no change", "least_change_taken_as_resolved": "26%"}, "refractive index": {"bar": "missed, with an error in a change of 4.1% among films, against a bar of 3.5% and 19% for predicting no change", "least_change_taken_as_resolved": "7%"}, "dielectric constant κ": {"bar": "missed, with an error in a change of 37% (45% among films), against a bar of 15% and 90% for predicting no change", "least_change_taken_as_resolved": "57%"}, "Tauc gap": {"bar": "missed, with an error in a change of 23%, against a bar of 9% and 39% for predicting no change", "least_change_taken_as_resolved": "26%"}, "mean bond length": {"bar": "missed, with an error in a change of 2.7% among films, against a bar of 2% and 22% for predicting no change", "least_change_taken_as_resolved": "4%"}, "mean coordination number": {"bar": "missed, with an error in a change of 13% (15% among films), against a bar of 10% and 69% for predicting no change", "least_change_taken_as_resolved": "17%"}}}, "atoms_in_the_cell": {"Al": 4, "Hf": 18, "O": 66, "Si": 12}, "density_g_per_cm3": 6.305, "youngs_modulus_gpa": 125.615, "mean_coordination": 5.206, "mean_bond_length_angstrom": 1.944, "formation_energy_ev_per_atom": -3.371, "bulk_modulus_gpa": 88.022, "shear_modulus_gpa": 49.762, "failures": [], "structure_from_the_learned_potential": {"cubic_cell_side_angstrom": 10.762, "positions_angstrom": {"Al": [[0.198, 3.762, 4.016], [3.417, 5.021, 6.526], [7.971, 3.043, 2.803], [8.214, 1.345, 7.029]], "Hf": [[6.228, 0.37, 1.431], [6.005, 5.802, 4.214], [1.729, 10.341, 7.473], [8.657, 1.376, 10.422], [6.794, 0.29, 4.675], [6.326, 8.912, 7.496], [2.568, 5.351, 9.555], [10.081, 10.229, 4.472], [1.264, 2.579, 9.683], [8.139, 4.03, 5.714], [1.142, 1.152, 2.332], [3.463, 7.792, 5.424], [4.98, 1.978, 6.842], [0.327, 7.264, 6.63], [10.18, 3.994, 0.968], [6.271, 5.299, 8.254], [7.054, 8.487, 10.467], [5.059, 2.734, 10.104]], "O": [[2.978, 5.222, 2.638], [9.926, 8.057, 5.114], [9.594, 2.475, 6.702], [10.014, 2.893, 10.055], [1.469, 1.301, 0.403], [5.729, 3.341, 8.252], [10.17, 0.921, 3.296], [2.838, 10.1, 9.105], [4.608, 1.174, 8.704], [8.054, 4.503, 1.658], [8.115, 9.299, 8.697], [6.594, 7.211, 8.849], [1.765, 8.705, 6.274], [9.961, 6.541, 8.319], [10.096, 0.112, 9.669], [2.065, 7.443, 3.811], [0.551, 4.302, 8.286], [6.177, 10.743, 6.661], [6.693, 1.985, 0.294], [3.731, 3.35, 6.332], [3.755, 5.873, 0.238], [9.224, 3.494, 4.065], [7.388, 6.865, 0.726], [5.602, 10.176, 3.19], [7.402, 8.216, 6.005], [4.49, 0.578, 0.308], [8.335, 4.478, 7.982], [5.488, 9.533, 9.395], [2.608, 1.103, 3.63], [7.106, 1.454, 3.03], [3.572, 9.602, 4.514], [0.4, 5.41, 3.429], [4.114, 5.547, 8.109], [9.881, 5.768, 0.079], [7.783, 10.326, 0.502], [5.597, 5.42, 2.054], [4.239, 5.869, 5.215], [8.211, 9.406, 3.824], [6.283, 4.696, 10.341], [0.996, 3.039, 5.373], [4.594, 8.26, 6.904], [3.166, 0.561, 6.381], [4.276, 3.379, 1.117], [0.688, 3.103, 2.45], [0.856, 9.695, 2.866], [9.048, 2.331, 1.482], [1.124, 1.616, 7.842], [6.846, 4.009, 4.01], [6.653, 5.369, 6.206], [7.042, 2.302, 6.051], [8.612, 0.209, 5.721], [1.324, 6.927, 9.541], [9.814, 8.297, 10.26], [5.696, 8.911, 1.188], [7.8, 6.683, 3.957], [1.318, 7.234, 1.629], [0.465, 0.431, 5.876], [3.122, 3.333, 9.378], [1.31, 4.294, 0.116], [9.923, 5.32, 6.192], [10.722, 9.083, 7.867], [7.832, 1.384, 8.669], [3.313, 9.004, 1.981], [4.935, 1.251, 4.82], [2.013, 6.19, 6.416], [5.002, 7.627, 3.627]], "Si": [[0.376, 2.012, 6.413], [1.876, 8.519, 2.518], [4.087, 4.91, 1.486], [9.9, 4.917, 7.808], [3.516, 0.429, 4.765], [4.288, 10.612, 9.607], [1.661, 6.138, 2.826], [4.837, 8.846, 2.589], [10.516, 6.867, 9.906], [6.901, 5.37, 0.94], [8.292, 8.004, 4.694], [9.682, 9.452, 9.087]]}}, "structure_relaxed_by_dft": {"cubic_cell_side_angstrom": 10.748, "positions_angstrom": {"Al": [[0.205, 3.767, 4.018], [3.396, 4.995, 6.504], [7.972, 3.031, 2.801], [8.212, 1.345, 7.019]], "Hf": [[6.239, 0.365, 1.437], [5.99, 5.782, 4.211], [1.729, 10.321, 7.465], [8.646, 1.392, 10.395], [6.791, 0.291, 4.673], [6.307, 8.902, 7.485], [2.553, 5.35, 9.518], [10.08, 10.206, 4.472], [1.27, 2.567, 9.675], [8.128, 4.029, 5.702], [1.128, 1.16, 2.335], [3.453, 7.771, 5.418], [4.985, 1.962, 6.848], [0.321, 7.26, 6.623], [10.174, 3.992, 0.972], [6.246, 5.295, 8.238], [7.058, 8.475, 10.45], [5.059, 2.738, 10.096]], "O": [[2.965, 5.222, 2.635], [9.901, 8.036, 5.112], [9.588, 2.475, 6.699], [10.01, 2.901, 10.032], [1.459, 1.289, 0.404], [5.727, 3.332, 8.241], [10.158, 0.944, 3.334], [2.828, 10.088, 9.107], [4.609, 1.168, 8.711], [8.041, 4.477, 1.644], [8.1, 9.294, 8.664], [6.586, 7.205, 8.833], [1.751, 8.699, 6.247], [9.938, 6.538, 8.313], [10.091, 0.126, 9.636], [2.055, 7.442, 3.797], [0.577, 4.322, 8.286], [6.151, 10.731, 6.652], [6.696, 1.985, 0.307], [3.718, 3.325, 6.335], [3.742, 5.858, 0.225], [9.222, 3.493, 4.061], [7.38, 6.851, 0.721], [5.607, 10.156, 3.201], [7.352, 8.213, 5.96], [4.487, 0.569, 0.333], [8.326, 4.47, 7.967], [5.486, 9.52, 9.387], [2.583, 1.103, 3.645], [7.113, 1.45, 3.03], [3.571, 9.584, 4.501], [0.383, 5.413, 3.419], [4.114, 5.532, 8.082], [9.862, 5.764, 0.086], [7.787, 10.32, 0.483], [5.583, 5.409, 2.049], [4.222, 5.845, 5.204], [8.212, 9.399, 3.803], [6.267, 4.688, 10.322], [1.006, 3.051, 5.374], [4.568, 8.242, 6.912], [3.17, 0.54, 6.385], [4.271, 3.364, 1.127], [0.698, 3.112, 2.452], [0.853, 9.695, 2.856], [9.064, 2.314, 1.485], [1.133, 1.618, 7.834], [6.846, 3.998, 3.998], [6.637, 5.368, 6.197], [7.04, 2.293, 6.038], [8.604, 0.19, 5.731], [1.315, 6.94, 9.525], [9.779, 8.298, 10.245], [5.712, 8.902, 1.199], [7.79, 6.659, 3.938], [1.306, 7.234, 1.609], [0.471, 0.429, 5.876], [3.125, 3.335, 9.374], [1.311, 4.291, 0.116], [9.922, 5.314, 6.184], [10.703, 9.064, 7.849], [7.801, 1.384, 8.65], [3.319, 8.986, 1.973], [4.932, 1.252, 4.811], [2.014, 6.18, 6.414], [4.993, 7.605, 3.63]], "Si": [[0.387, 2.011, 6.406], [1.871, 8.518, 2.498], [4.07, 4.901, 1.482], [9.892, 4.911, 7.806], [3.514, 0.428, 4.763], [4.28, 10.593, 9.616], [1.646, 6.138, 2.81], [4.838, 8.832, 2.594], [10.494, 6.868, 9.901], [6.888, 5.358, 0.941], [8.274, 7.991, 4.667], [9.663, 9.451, 9.063]]}}, "run_times": ["melt and quench on the learned potential PET-MAD-S 1.6 (with VASP's single points, to correct its pressure), 6 runs (98 to 101 atoms): 7,375 to 7,866 s each on 4 vCPUs (AMD EPYC).", "r²SCAN+rVV10 relaxation in VASP, 6 runs (98 to 101 atoms): 298 to 510 s each on 16 vCPUs (AMD EPYC).", "r²SCAN response to a field in VASP, 4 runs (100 to 101 atoms): 689 to 1,424 s each on 16 vCPUs (AMD EPYC, Intel Xeon).", "r²SCAN+rVV10 force constants in VASP, 4 runs (100 to 101 atoms): 426 to 854 s each on 16 vCPUs (AMD EPYC, Intel Xeon).", "r²SCAN+rVV10 elastic constants in VASP, 6 runs (98 to 101 atoms): 769 to 1,124 s each on 16 vCPUs (AMD EPYC, Intel Xeon).", "HSE06 levels in VASP, 4 runs (100 to 101 atoms): 171 to 276 s each on 16 vCPUs (AMD EPYC).", "r²SCAN optical spectrum in VASP, 4 runs (100 to 101 atoms): 449 to 787 s each on 16 vCPUs (AMD EPYC).", "r²SCAN response to a field in VASP (again, by damped steps, as the Born charges had missed their sum rule) (100 atoms): 2,669 s on 16 vCPUs (AMD EPYC)."]}